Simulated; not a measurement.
{"series": "cyclo[CCCH2CHCHCHCHCH2]*, on the clean faces of conductors", "what_changes": "the face", "about": "These values are gathered from the members' own records, and the series may have further members that aren't given here. A pair of members is compared in the methods that have both. The methods disagree on it if two put it in opposite orders, each by more than any stated margin, and it's otherwise too close to tell if one is within that margin. Signs are counted likewise. A percentage is null where the mean size is within the margin. Agreement between methods doesn't show that they're right.", "quantities": [{"quantity": "the energy of 8 CH4(g) → cyclo[CCCH2CHCHCHCHCH2]* + 12 H2(g), in eV", "methods_and_checks": ["Plane-wave PAW DFT. rev-vdW-DF2 made the structures and vibrations, from starts that learned potentials proposed, and r²SCAN+rVV10, optB88-vdW and RPBE are single points on those structures. optB88-vdW is close kin to rev-vdW-DF2, so their agreement shows little, and RPBE has no dispersion, so it binds large fragments too weakly. A star marks what is adsorbed. Each fragment is alone in its cell on a clean face, where a film that grows is crowded and rough. Energies are electronic, with no zero-point energy unless they say so. Against 9 binding energies of H, O and small molecules on Ru, Rh and Ir, derived from measurements, the mean absolute error was 0.33 eV (29% of the mean size) in rev-vdW-DF2, 0.49 (43%) in r²SCAN+rVV10, 0.33 (29%) in optB88-vdW and 0.29 (25%) in RPBE. In rev-vdW-DF2, all of them were too strong. RPBE's error is mostly that of NH₃ and two alkanes, which it binds too weakly or not at all. In rev-vdW-DF2, 7 differences between them of over 0.2 eV (0.61 on average) were 25% off, and 100% had the right sign. So rev-vdW-DF2 missed our pass mark (0.2 eV and 25%, with differences under 50% off and 85% right in sign). Trends between faces are barely tested. No measured case had a halogen, a precursor or a large ligand, or was on Mo or a compound."], "members": [{"member": "IrAl(110)", "rev-vdW-DF2": 7.36, "r²SCAN+rVV10": 8.16, "optB88-vdW": 7.58, "RPBE": 10.19}, {"member": "θ-CuAl₂(101)", "rev-vdW-DF2": 9.2, "r²SCAN+rVV10": 10.28, "optB88-vdW": 9.05, "RPBE": 11.69}], "agreement": {"margin": 0.05, "all methods but RPBE": {"on_each_member's_sign": {"agree": 2, "disagree": 0}, "on_each_pair's_order": {"agree": 1, "disagree": 0}}, "all methods": {"on_each_member's_sign": {"agree": 2, "disagree": 0}, "on_each_pair's_order": {"agree": 1, "disagree": 0}}, "r²SCAN+rVV10 against rev-vdW-DF2": {"on_each_member's_sign": {"agree": 2, "disagree": 0}, "on_each_pair's_order": {"agree": 1, "disagree": 0}, "mean_difference": 0.94, "mean_absolute_difference_as_percent_of_the_mean_size": 11.4, "mean_absolute_difference_in_changes_between_members_as_percent_of_their_mean_size": 15.2}, "optB88-vdW against rev-vdW-DF2": {"on_each_member's_sign": {"agree": 2, "disagree": 0}, "on_each_pair's_order": {"agree": 1, "disagree": 0}, "mean_difference": 0.035, "mean_absolute_difference_as_percent_of_the_mean_size": 2.2, "mean_absolute_difference_in_changes_between_members_as_percent_of_their_mean_size": 20.1}, "RPBE against rev-vdW-DF2": {"on_each_member's_sign": {"agree": 2, "disagree": 0}, "on_each_pair's_order": {"agree": 1, "disagree": 0}, "mean_difference": 2.66, "mean_absolute_difference_as_percent_of_the_mean_size": 32.1, "mean_absolute_difference_in_changes_between_members_as_percent_of_their_mean_size": 18.5}}}]}